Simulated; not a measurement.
{"title": "Electromigration barriers: the Si adatom on RhSi(101)", "crystal": {"formula": "RhSi", "structure": "MnP type", "space group": "Pnma (62)", "r²SCAN conventional cell's edges in Å, and its angles": [5.544, 3.09, 6.379, 90.0, 90.0, 90.0]}, "face": "A bare cut whose top atoms have shifted to the lowest form that was found within its own cell, 0.23 J/m² under the relaxed ideal cut in r²SCAN. The learned potentials PET-MAD and PET-OMat proposed such forms, and DFT relaxed their lowest few. Such a form can have a whole layer shifted, or two atoms exchanged. There was no search for a wider reconstruction or for segregation. It has Rh and Si outermost. The face was chosen before that search, among relaxed ideal cuts. Of this plane's 6 cuts this was the lowest in r²SCAN, at the exact composition. Those cuts are all between whole layers. A face with only part of its top layer wasn't among them, and can be lower.", "method": "Plane-wave PAW DFT, in a periodic slab of 80 atoms, 8.7 Å thick, with its lowest layers held, about 15 Å of vacuum and a dipole correction, at the perfect crystal's lattice at 0 K, with no spin–orbit coupling or zero-point energy. The learned potential PET-MAD proposed the starting structures, and gives none of the values. Structures and vibrations are r²SCAN's, without spin, with 0.25 eV of Gaussian smearing and k-points about 0.25 Å⁻¹ apart. Energies are single points on an interpolated mesh that is twice as fine, extrapolated from 0.15 eV of smearing to none, each with a search for lower electronic and magnetic states at 0.30 Å⁻¹. PBEsol and RPBE take those structures, scaled to their own volumes of the crystal. The smooth cutoff's middle is 450 eV in r²SCAN and 360 eV in the others. The vibrations of form 2, form 3, the saddle of hop 3 and the saddle of hop 4 were run separately, in 23 minutes on an H100, and aren't among its listed runs.", "lab_check": "This method missed its lab check. The main method differed from 11 measured barriers of a metal's own adatom, on faces of Al, Cu, Ir, Rh and W, by 22% on average (9 too high), and gave no value for 1 more. Our limit for passing is 20%. Vacancies, formation energies and compounds' faces are unchecked.", "our_tests": "In r²SCAN, on pure metals, larger slabs moved 47 defects' easiest barriers on average by 5% of their mean size (0.29 eV at most, and 8 by over 10%), their formation energies by 10% (0.22 eV, and 22), and 39 activation energies by 4% (0.28 eV, and 7). Denser k-points moved barriers and activation energies by under 1% on average, and δD's prefactor by up to twofold. Compounds' faces weren't tested so. A search can miss a lower form or route. ", "about": "As this defect travels it carries 1 Si atom with it. A migration barrier is the highest saddle of the lowest route found on which the defect advances without end, over the lowest form that has the same atoms, which needn't lie on that route. How much it carries depends on its number too, so the activation energy adds its formation energy, with atoms taken from or given to the bulk. That is an effective energy at 300 °C, with the chemical potentials that the bulk's single defects set at the exact composition. δD is its number per area in equilibrium, with its vibrations' entropy, times its diffusion coefficient and an atom's volume, on a terrace with no steps or thermal expansion. Neither δD nor the activation energy is given where it forms for under 0.15 eV in this slab, since a face with so cheap a defect wouldn't stay in this form. Rates are from classical harmonic transition-state theory, with the forms in equilibrium with each other, and are poor for barriers under about 0.15 eV. All methods use r²SCAN's vibrations of all the free atoms, in which any mode under 0.7 THz counts as that, but for a saddle's unstable one. Diffusion is that of a walk on the listed hops. A hop with no prefactor of its own takes that of r²SCAN's limiting one, and a form with no vibrations of its own takes the entropy of r²SCAN's lowest. The walk's count of parallel paths can be threefold off. The temperatures stand for a working chip, an accelerated test and the hottest step in making its wiring, at zero pressure. The current's force isn't calculated here. Lengths are in Å, volumes in Å³, charges in e and moments in μB. Bader charges are rough, and are left out where the program found their basins unstable.", "search": {"about": "The potential tried the extra atom's hops, alone and in exchange with a neighbour. The defect could have at most two further misplaced atoms or empty sites, within about 5 Å, and no deeper than 1.6 Å. It sought no saddle over 7 eV. r²SCAN screened the likely hops by single points, and refined the lowest routes by climbing-image elastic bands.", "on the potential": {"forms": 10, "elastic bands": 114}, "in r²SCAN": {"single points": 22, "relaxations": 6, "elastic bands": 7}}, "effective formation energy of its lowest form, eV": {"r²SCAN": 1.0}, "supercell": [[6.1796, -8.4515, 0.0], [6.1796, 8.4515, 0.0], [0.0, 0.0, 24.0]], "top layers of the clean face, in r²SCAN": {"Si": {"mean Bader charge": 0.66}, "Rh": {"mean Bader charge": -0.75}}, "forms, with energies over each method's lowest": [{"form": 1, "energy, eV": {"r²SCAN": 0.0, "PBEsol": 0.04, "RPBE": 0.0}, "in r²SCAN": {"parts": [{"part": "Si adatom", "height over the top": 0.99, "straight beneath": "Rh, 3.0 down", "neighbours": {"Si": "2 at 2.38", "Rh": "2 at 2.50, 1 at 2.97, 1 at 2.99"}, "Bader charge": 0.24}], "structure": {"elements, in order": "Si16Rh16Si25Rh24", "positions": [[2.3174, 1.625, 6.7464], [8.497, -2.0532, 7.2223], [6.9521, -3.9378, 8.2845], [0.7725, 0.8356, 8.7605], [5.4072, 1.625, 6.7464], [5.4072, 6.3983, 7.2223], [3.8623, 4.5137, 8.2845], [3.8623, 0.8356, 8.7605], [8.497, 1.625, 6.7464], [2.3174, -2.0532, 7.2223], [6.9521, 4.5137, 8.2845], [6.9521, 0.8356, 8.7605], [5.4072, -6.8265, 6.7464], [5.4072, -2.0532, 7.2223], [3.8623, -3.9378, 8.2845], [10.0419, 0.8356, 8.7605], [8.497, -4.4199, 6.5], [6.9521, -0.2093, 6.5174], [2.3174, 2.6698, 8.9894], [6.9521, -1.571, 9.0068], [5.4072, 4.0316, 6.5], [10.0419, -0.2093, 6.5174], [5.4072, 2.6698, 8.9894], [10.0419, -1.571, 9.0068], [8.497, 4.0316, 6.5], [0.7725, -0.2093, 6.5174], [8.497, 2.6698, 8.9894], [6.9521, 6.8805, 9.0068], [5.4072, -4.4199, 6.5], [3.8623, -0.2093, 6.5174], [5.4072, -5.7817, 8.9894], [3.8623, -1.571, 9.0068], [8.5081, -2.0453, 10.9044], [2.3478, 2.7683, 11.4193], [0.7726, 0.9006, 12.5089], [6.9521, -2.8587, 12.8917], [5.2474, -5.8778, 14.8813], [6.9518, -1.3985, 15.1597], [5.4196, 6.4579, 10.9316], [5.4418, 2.7295, 11.3604], [3.8831, 0.8633, 12.4785], [10.0766, -2.8322, 12.9289], [2.4777, 2.5741, 14.8828], [10.0254, -1.4833, 15.1658], [2.3049, -1.9937, 10.9317], [8.462, 2.7294, 11.3605], [6.952, 0.8542, 12.5022], [6.9523, 5.6041, 12.9561], [5.4689, 2.7456, 15.093], [6.9522, 7.0217, 15.1974], [5.396, -2.0454, 10.9044], [5.377, -5.683, 11.4198], [10.021, 0.8634, 12.4784], [3.8275, -2.8325, 12.9288], [8.4347, 2.7454, 15.0927], [3.8791, -1.4834, 15.1662], [0.7722, 3.6501, 16.1506], [2.3168, 0.4065, 10.7042], [6.9522, -3.8754, 10.6903], [8.4813, -1.0378, 13.154], [6.9528, -5.2263, 13.1947], [8.4263, -3.2949, 14.8092], [0.7728, 0.953, 14.9017], [5.4168, 0.3762, 10.6901], [3.9081, 4.5993, 10.6896], [11.6202, -0.9616, 13.1953], [3.9832, 3.2408, 13.1653], [5.4151, 5.1688, 14.7993], [4.0039, 0.8669, 14.8155], [8.4873, 0.3762, 10.69], [6.9519, 4.6075, 10.6928], [2.2843, -0.9615, 13.1952], [6.9516, 3.2211, 13.1622], [8.4893, 5.1689, 14.7993], [6.9517, 0.9174, 14.8486], [11.5875, 0.4066, 10.7045], [3.8164, -3.8522, 10.6896], [5.4226, -1.0381, 13.1541], [3.7409, -5.2108, 13.1653], [5.4773, -3.2954, 14.809], [9.9, 0.867, 14.8154]]}}}, {"form": 2, "energy, eV": {"r²SCAN": 0.05, "PBEsol": 0.0, "RPBE": 0.06}, "in r²SCAN": {"parts": [{"part": "Si adatom", "straight beneath": "Rh, 5.4 down", "neighbours": {"Rh": "2 at 2.31", "Si": "2 at 2.51, 1 at 2.68"}}], "its vibrations' entropy over form 1's, in k": -0.5, "its share of these defects at 300 °C": 0.13}}, {"form": 3, "energy, eV": {"r²SCAN": 0.1, "PBEsol": 0.11, "RPBE": 0.08}, "in r²SCAN": {"parts": [{"part": "Si adatom", "height over the top": 1.26, "straight beneath": "no atom", "neighbours": {"Rh": "2 at 2.43", "Si": "2 at 2.47"}}], "its vibrations' entropy over form 1's, in k": 1.1, "its share of these defects at 300 °C": 0.23}}, {"form": 4, "energy, eV": {"r²SCAN": 0.26, "PBEsol": 0.27, "RPBE": 0.28}, "in r²SCAN": {"parts": [{"part": "Si adatom", "height over the top": 0.44, "straight beneath": "Rh, 2.4 down", "neighbours": {"Si": "1 at 2.31, 1 at 2.43", "Rh": "1 at 2.39, 1 at 2.46, 1 at 2.48, 1 at 2.69"}}], "dumbbell": "Si and Si share Si's site, 2.43 Å apart.", "other atoms far off any site, with that distance": [["Si", 1.37]]}}, {"form": 5, "energy, eV": {"r²SCAN": 0.53, "PBEsol": 0.63, "RPBE": 0.53}, "in r²SCAN": {"parts": [{"part": "Si adatom", "height over the top": 0.99, "straight beneath": "Si, 3.0 down", "neighbours": {"Rh": "1 at 2.23, 1 at 2.30", "Si": "1 at 2.41"}}], "dumbbell": "Si and Si share Si's site, 2.41 Å apart.", "other atoms far off any site, with that distance": [["Si", 1.43]]}}], "hops, with energies likewise": [{"hop": 1, "from form": 3, "to form": 2, "moves": ["Si goes 0.51 Å"], "saddle, eV": {"r²SCAN": 0.13, "PBEsol": 0.11, "RPBE": 0.11}}, {"hop": 2, "from form": 4, "to form": 4, "moves": ["Si goes 1.04 Å, from Si's site to off the sites", "Si goes 1.04 Å, from off the sites to Si's site"], "saddle, eV": {"r²SCAN": 0.36, "PBEsol": 0.34, "RPBE": 0.34}, "r²SCAN Vineyard prefactor from form 1, THz": 10.0}, {"hop": 3, "from form": 2, "to form": 4, "moves": ["Si goes 1.33 Å", "Si goes 1.29 Å, from Si's site to off the sites"], "saddle, eV": {"r²SCAN": 0.42, "PBEsol": 0.43, "RPBE": 0.42}, "r²SCAN Vineyard prefactor from form 1, THz": 19.0}, {"hop": 4, "from form": 5, "to form": 1, "moves": ["Si goes 1.97 Å", "Si goes 1.41 Å, from off the sites to Si's site"], "saddle, eV": {"r²SCAN": 0.73, "PBEsol": 0.71, "RPBE": 0.63}, "r²SCAN Vineyard prefactor from form 1, THz": 4.4}, {"hop": 5, "from form": 3, "to form": 5, "moves": ["Si goes 1.65 Å, from Si's site to off the sites", "Si goes 1.11 Å"], "saddle, eV": {"r²SCAN": 0.74, "PBEsol": 0.79, "RPBE": 0.69}, "r²SCAN Vineyard prefactor from form 1, THz": 65.0}, {"hop": 6, "from form": 1, "to form": 2, "moves": ["Si goes 2.66 Å, from Si's site to off the sites", "Si goes 2.31 Å, from off the sites to Si's site"], "saddle, eV": {"r²SCAN": 0.75, "PBEsol": 0.87, "RPBE": 0.71}, "r²SCAN Vineyard prefactor from form 1, THz": 3.7}], "directions": {"along [010]": {"the hops in one period of r²SCAN's route, each in some orientation and sense": [2], "limiting hop": {"r²SCAN": 2, "PBEsol": 2, "RPBE": 2}, "migration barrier, eV": {"r²SCAN": 0.36, "PBEsol": 0.34, "RPBE": 0.34, "spread": "0.03 eV, or 8% of their mean size"}, "form 1 isn't on this route, whose barrier from its own lowest form is, in eV": {"r²SCAN": 0.1, "PBEsol": 0.07, "RPBE": 0.06}, "activation energy, with its formation, eV": {"r²SCAN": 1.36, "PBEsol": 1.35, "RPBE": 1.25, "spread": "0.11 eV, or 8% of their mean size"}, "rates": {"r²SCAN unstable mode, i THz": 0.3, "r²SCAN Vineyard prefactor from form 1, in the fixed cell, THz": 10.0, "prefactor in a method with another limiting hop or lowest form, from r²SCAN's vibrations of those, as used, THz": {"PBEsol": 18.0}, "log10 of the passages over one such saddle each way, per second, over the number of defects in the lowest form": {"100 °C": {"r²SCAN": 8.1, "PBEsol": 8.7, "RPBE": 8.4, "spread": 0.6}, "300 °C": {"r²SCAN": 9.8, "PBEsol": 10.3, "RPBE": 10.0, "spread": 0.5}, "400 °C": {"r²SCAN": 10.3, "PBEsol": 10.7, "RPBE": 10.5, "spread": 0.4}}}, "log10 of the defect's own diffusion coefficient at 300 °C, in cm²/s": {"r²SCAN": -5.3, "PBEsol": -5.0, "RPBE": -5.2}, "log10 of δD, in cm³/s": {"100 °C": {"r²SCAN": -28.0, "PBEsol": -27.9, "RPBE": -26.6, "spread": 1.4}, "300 °C": {"r²SCAN": -21.5, "PBEsol": -21.5, "RPBE": -20.6, "spread": 0.9}, "400 °C": {"r²SCAN": -19.8, "PBEsol": -19.8, "RPBE": -19.0, "spread": 0.8}}, "limiting saddle, in r²SCAN": {"moving atoms": [{"element": "Si", "off the straight line": 0.09, "neighbours": {"Rh": "2 at 2.38, 1 at 2.50", "Si": "1 at 2.40, 1 at 2.46"}, "Bader charge": 0.43}, {"element": "Si", "off the straight line": 0.09, "neighbours": {"Rh": "1 at 2.38, 1 at 2.39, 1 at 2.50", "Si": "1 at 2.39, 1 at 2.47"}, "Bader charge": 0.42}], "structure": {"elements, in order": "Si16Rh16Si25Rh24", "positions": [[2.3174, 1.625, 6.7464], [8.497, -2.0532, 7.2223], [6.9521, -3.9378, 8.2845], [0.7725, 0.8356, 8.7605], [5.4072, 1.625, 6.7464], [5.4072, 6.3983, 7.2223], [3.8623, 4.5137, 8.2845], [3.8623, 0.8356, 8.7605], [8.497, 1.625, 6.7464], [2.3174, -2.0532, 7.2223], [6.9521, 4.5137, 8.2845], [6.9521, 0.8356, 8.7605], [5.4072, -6.8265, 6.7464], [5.4072, -2.0532, 7.2223], [3.8623, -3.9378, 8.2845], [10.0419, 0.8356, 8.7605], [8.497, -4.4199, 6.5], [6.9521, -0.2093, 6.5174], [2.3174, 2.6698, 8.9894], [6.9521, -1.571, 9.0068], [5.4072, 4.0316, 6.5], [10.0419, -0.2093, 6.5174], [5.4072, 2.6698, 8.9894], [10.0419, -1.571, 9.0068], [8.497, 4.0316, 6.5], [0.7725, -0.2093, 6.5174], [8.497, 2.6698, 8.9894], [6.9521, 6.8805, 9.0068], [5.4072, -4.4199, 6.5], [3.8623, -0.2093, 6.5174], [5.4072, -5.7817, 8.9894], [3.8623, -1.571, 9.0068], [8.4968, -2.0367, 10.9296], [2.3172, 2.7761, 11.4441], [0.7657, 0.8901, 12.4982], [6.9451, -2.8314, 13.0121], [5.349, -5.7006, 15.0638], [5.4011, 6.43, 10.9263], [5.4251, 2.7325, 11.3816], [3.8685, 0.889, 12.4976], [10.0489, -2.8327, 13.0099], [2.3183, 2.6502, 14.9292], [10.9509, -1.1656, 15.5794], [2.3173, -2.0061, 10.9171], [8.4971, 2.712, 11.3701], [6.9543, 0.8376, 12.4671], [6.9455, 5.5935, 12.9245], [5.4652, 2.7514, 15.0646], [7.1267, 6.9769, 15.2444], [5.4133, -2.0219, 10.9268], [5.3895, -5.7178, 11.3823], [10.04, 0.8387, 12.4683], [3.868, -2.8577, 12.9256], [8.497, 2.7631, 15.0763], [3.6792, -1.4761, 15.2455], [6.0264, -1.1545, 15.5818], [8.4908, -1.0345, 15.5018], [2.3167, 0.4039, 10.7062], [6.94, -3.8541, 10.7082], [8.4981, -0.9677, 13.1167], [6.857, -5.2243, 13.1897], [8.499, -3.3578, 14.7315], [0.6752, 0.8996, 14.8688], [5.3902, 0.3835, 10.6782], [3.8745, 4.5971, 10.7082], [11.6123, -0.9813, 13.1713], [3.9582, 3.2254, 13.1891], [5.4896, 5.1475, 14.7983], [3.9623, 0.8976, 14.8689], [8.4978, 0.3793, 10.6492], [6.9601, 4.5973, 10.6946], [2.3163, -0.9748, 13.188], [6.9887, 3.1987, 13.1583], [8.4945, 5.1197, 14.7763], [7.0056, 0.887, 14.8602], [11.6035, 0.3841, 10.679], [3.8539, -3.8542, 10.6948], [5.3806, -0.981, 13.1703], [3.825, -5.2521, 13.1593], [5.3237, -3.3018, 14.799], [9.9876, 0.8861, 14.8613]]}}}, "across [010]": {"the hops in one period of r²SCAN's route, each in some orientation and sense": [6, 1, 5, 4], "limiting hop": {"r²SCAN": 6, "PBEsol": 6, "RPBE": 6}, "migration barrier, eV": {"r²SCAN": 0.75, "PBEsol": 0.87, "RPBE": 0.71, "spread": "0.16 eV, or 20% of their mean size"}, "activation energy, with its formation, eV": {"r²SCAN": 1.75, "PBEsol": 1.88, "RPBE": 1.62, "spread": "0.26 eV, or 15% of their mean size"}, "rates": {"r²SCAN unstable mode, i THz": 3.0, "r²SCAN Vineyard prefactor from form 1, in the fixed cell, THz": 3.7, "prefactor in a method with another limiting hop or lowest form, from r²SCAN's vibrations of those, as used, THz": {"PBEsol": 6.3}, "log10 of the passages over one such saddle each way, per second, over the number of defects in the lowest form": {"100 °C": {"r²SCAN": 2.4, "PBEsol": 1.1, "RPBE": 2.9, "spread": 1.8}, "300 °C": {"r²SCAN": 6.0, "PBEsol": 5.2, "RPBE": 6.3, "spread": 1.1}, "400 °C": {"r²SCAN": 7.0, "PBEsol": 6.3, "RPBE": 7.2, "spread": 0.9}}}, "log10 of the defect's own diffusion coefficient at 300 °C, in cm²/s": {"r²SCAN": -8.3, "PBEsol": -9.0, "RPBE": -7.9}, "log10 of δD, in cm³/s": {"100 °C": {"r²SCAN": -32.7, "PBEsol": -34.4, "RPBE": -30.9, "spread": 3.5}, "300 °C": {"r²SCAN": -24.5, "PBEsol": -25.6, "RPBE": -23.3, "spread": 2.3}, "400 °C": {"r²SCAN": -22.3, "PBEsol": -23.1, "RPBE": -21.2, "spread": 1.9}}, "limiting saddle, in r²SCAN": {"moving atoms": [{"element": "Si", "off the straight line": 0.76, "neighbours": {"Rh": "1 at 2.25, 1 at 2.34", "Si": "1 at 2.35"}, "Bader charge": 0.75}, {"element": "Si", "off the straight line": 0.09, "neighbours": {"Rh": "1 at 2.30, 1 at 2.46, 1 at 2.51", "Si": "1 at 2.35, 1 at 2.58"}, "Bader charge": 0.38}], "structure": {"elements, in order": "Si16Rh16Si25Rh24", "positions": [[2.3174, 1.625, 6.7464], [8.497, -2.0532, 7.2223], [6.9521, -3.9378, 8.2845], [0.7725, 0.8356, 8.7605], [5.4072, 1.625, 6.7464], [5.4072, 6.3983, 7.2223], [3.8623, 4.5137, 8.2845], [3.8623, 0.8356, 8.7605], [8.497, 1.625, 6.7464], [2.3174, -2.0532, 7.2223], [6.9521, 4.5137, 8.2845], [6.9521, 0.8356, 8.7605], [5.4072, -6.8265, 6.7464], [5.4072, -2.0532, 7.2223], [3.8623, -3.9378, 8.2845], [10.0419, 0.8356, 8.7605], [8.497, -4.4199, 6.5], [6.9521, -0.2093, 6.5174], [2.3174, 2.6698, 8.9894], [6.9521, -1.571, 9.0068], [5.4072, 4.0316, 6.5], [10.0419, -0.2093, 6.5174], [5.4072, 2.6698, 8.9894], [10.0419, -1.571, 9.0068], [8.497, 4.0316, 6.5], [0.7725, -0.2093, 6.5174], [8.497, 2.6698, 8.9894], [6.9521, 6.8805, 9.0068], [5.4072, -4.4199, 6.5], [3.8623, -0.2093, 6.5174], [5.4072, -5.7817, 8.9894], [3.8623, -1.571, 9.0068], [8.494, -2.0298, 10.9069], [2.33, 2.7552, 11.3936], [0.7692, 0.8641, 12.4663], [6.928, -2.8571, 12.8909], [5.2857, -7.2676, 16.416], [6.9861, -1.3904, 15.1579], [5.4115, 6.4412, 10.9352], [5.4188, 2.744, 11.3734], [3.865, 0.8799, 12.4894], [10.0461, -2.8425, 12.9292], [2.4283, 2.6964, 15.0258], [9.9658, -1.539, 15.1836], [2.3226, -2.018, 10.9282], [8.5109, 2.7558, 11.4139], [6.9504, 0.8789, 12.4909], [6.9485, 5.6137, 12.939], [5.423, 2.7347, 15.0701], [6.9804, 6.9796, 15.1783], [5.3975, -2.0212, 10.9149], [5.3858, -5.7084, 11.4127], [10.0456, 0.8709, 12.5006], [3.8625, -2.8825, 12.9553], [8.4755, 2.7214, 15.0225], [3.8401, -1.4518, 15.1631], [-0.0678, 3.168, 15.4772], [2.3263, 0.3928, 10.6853], [6.9417, -3.8716, 10.6863], [8.464, -1.0367, 13.1458], [6.9454, -5.2601, 13.1618], [8.44, -3.3368, 14.7833], [0.8498, 0.9056, 14.8841], [5.4105, 0.3945, 10.6812], [3.8769, 4.5987, 10.6881], [11.5886, -0.9691, 13.2087], [3.896, 3.235, 13.1665], [5.3909, 5.1622, 14.8002], [3.9006, 0.9095, 14.8404], [8.4969, 0.3922, 10.6988], [6.9548, 4.6061, 10.6907], [2.3283, -0.9872, 13.1593], [6.9273, 3.2341, 13.1584], [8.4811, 5.1473, 14.7733], [6.9324, 0.9328, 14.8364], [11.5784, 0.3845, 10.692], [3.8606, -3.8659, 10.6961], [5.3887, -0.9815, 13.1391], [3.8356, -5.2652, 13.2099], [5.4818, -3.1737, 14.8036], [9.8661, 0.7932, 14.8877]]}}}}, "for reference, copper's adatom on (111), calculated alike": {"migration barrier, eV": {"r²SCAN": 0.05, "PBEsol": 0.05, "RPBE": 0.05}, "activation energy, with its formation, eV": {"r²SCAN": 0.94, "PBEsol": 0.99, "RPBE": 0.75}}, "run_times": ["r²SCAN relaxation of the crystal, and its stresses in each functional, in the DFT code (8 atoms): 112 s on 16 vCPUs (AMD EPYC).", "r²SCAN relaxation of the clean face in the DFT code (20 atoms): 8 s on 16 vCPUs (AMD EPYC 9R45).", "r²SCAN relaxation (80 atoms): 21 s on 16 vCPUs (AMD EPYC).", "r²SCAN single point, with a search for lower electronic states, in the DFT code, 7 runs (80 to 81 atoms): 643 to 1,696 s each on 16 vCPUs (AMD EPYC, Intel Xeon).", "PBEsol single point, with a search for lower electronic states, in the DFT code, 10 runs (80 to 81 atoms): 98 to 278 s each on 16 vCPUs (AMD EPYC, AMD EPYC 9755, Intel Xeon).", "RPBE single point, with a search for lower electronic states, in the DFT code, 10 runs (80 to 81 atoms): 125 to 445 s each on 16 vCPUs (AMD EPYC, Intel Xeon, Intel Xeon 6975P-C).", "r²SCAN vibrations in the DFT code (80 atoms): 3,621 s on 16 vCPUs (Intel Xeon).", "search for forms and paths on a learned potential, 2 runs (81 atoms): 974 to 1,142 s each on 16 vCPUs (AMD EPYC).", "r²SCAN single points on proposed structures in the DFT code, 5 runs (81 atoms): 8 to 23 s each on one H100.", "r²SCAN relaxation, 6 runs (81 atoms): 10 to 14 s each on one H100.", "r²SCAN climbing-image elastic band in the DFT code, 4 runs (81 atoms): 537 to 2,271 s each on 16 vCPUs (AMD EPYC 9755, Intel Xeon).", "r²SCAN climbing-image elastic band in the DFT code, 3 runs (81 atoms): 27 to 36 s each on one H100.", "RPBE single point, with a search for lower electronic states, in the DFT code, 2 runs (81 atoms): 19 to 25 s each on one H100.", "r²SCAN vibrations, for some of the atoms, in the DFT code, 12 runs (81 atoms): 103 to 123 s each on one H100.", "r²SCAN single point, with a search for lower electronic states, in the DFT code, 5 runs (81 atoms): 40 to 56 s each on one H100.", "PBEsol single point, with a search for lower electronic states, in the DFT code, 2 runs (81 atoms): 17 s each on one H100."]}